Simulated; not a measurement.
{"material": "amorphous Hf₃₁Si₂₅Al₂₂Y₂₂ oxide", "family": "amorphous high-κ oxides", "design": {"base": "Al", "second": "Hf", "second_percent": 31, "third": "Si", "third_percent": 25, "fourth": "Y", "fourth_percent": 22, "nitrogen": 0}, "nominal_atomic_percent": {"Al": 7.91, "Hf": 11.15, "O": 64.03, "Si": 8.99, "Y": 7.91}, "method": "One cell of this glass, which learned potentials quenched from the melt and DFT then relaxed. One cell's values scatter about the glass's. Springs kept the hot anions from pairing. So fast a quench leaves more disorder than a real glass has, and the composition may really crystallise or unmix. VASP then calculated the cells in r²SCAN+rVV10 at one k-point, without spin. A learned potential proposes how the ions follow a strain or a field, and directions in which it slides are pinned. That can leave one cell's modulus a fifth too high. The moduli are Voigt's averages, an upper bound. Neighbours are counted within 1.32 times the cation's usual distance to its three nearest anions, and their means are over the cations. The mean bond length averages each kind of bond's median. The formation energy is from the elements' crystals and molecules, with no correction. The electrons' responses are plain r²SCAN's. The spectrum is of independent electrons on a finer mesh, with the empty bands raised by HSE06's shift. Tauc's line is fitted where α is 30,000 to 200,000 per cm, and no gap is given where it ends well below the cells' lowest transitions. The index is at 633 nm, from ε∞ in a finite field, with that spectrum's dispersion.", "check_against_measurements": {"summary": "Against measurements on dense films and bulk glasses of oxides and oxynitrides, this method's mean error, and its root-mean-square error in a change, were: density 1% low and 5% (45 cases); Young's modulus 18% low and 21% (29 cases); index 1% high and 3% (34 cases); dielectric constant κ 3% low and 37% (76 cases); Tauc gap 13% low and 23% (31 cases, and 1 with no value). Over amorphous materials of all sorts, they were 1% high and 2% for 50 bond lengths, and 1% high and 13% for 53 coordination numbers. No formation energy or thermal conductivity was compared.", "properties": {"density": {"bar": "met", "least_change_taken_as_resolved": "12%"}, "Young's modulus": {"bar": "missed, with an error in a change of 21% (23% among films), against a bar of 11% and 64% for predicting no change", "least_change_taken_as_resolved": "26%"}, "refractive index": {"bar": "missed, with an error in a change of 4.1% among films, against a bar of 3.5% and 19% for predicting no change", "least_change_taken_as_resolved": "7%"}, "dielectric constant κ": {"bar": "missed, with an error in a change of 37% (45% among films), against a bar of 15% and 90% for predicting no change", "least_change_taken_as_resolved": "57%"}, "Tauc gap": {"bar": "missed, with an error in a change of 23%, against a bar of 9% and 39% for predicting no change", "least_change_taken_as_resolved": "26%"}, "mean bond length": {"bar": "missed, with an error in a change of 2.7% among films, against a bar of 2% and 22% for predicting no change", "least_change_taken_as_resolved": "4%"}, "mean coordination number": {"bar": "missed, with an error in a change of 13% (15% among films), against a bar of 10% and 69% for predicting no change", "least_change_taken_as_resolved": "17%"}}}, "atoms_in_the_cell": {"Al": 8, "Hf": 11, "O": 64, "Si": 9, "Y": 8}, "density_g_per_cm3": 5.7, "youngs_modulus_gpa": 98.339, "mean_coordination": 5.556, "mean_bond_length_angstrom": 2.035, "formation_energy_ev_per_atom": -3.448, "static_dielectric_constant": 13.832, "refractive_index": 1.867, "tauc_gap_ev": 5.967, "bulk_modulus_gpa": 87.518, "shear_modulus_gpa": 37.456, "electronic_dielectric_constant": 3.408, "hse06_gap_between_levels_at_gamma_ev": 5.878, "failures": [], "structure_from_the_learned_potential": {"cubic_cell_side_angstrom": 10.709, "positions_angstrom": {"Al": [[2.551, 1.273, 5.178], [4.21, 4.218, 4.259], [8.035, 8.581, 9.633], [7.152, 5.248, 0.56], [1.918, 9.18, 4.61], [9.141, 5.119, 5.984], [6.738, 6.055, 8.727], [9.412, 5.306, 9.546]], "Hf": [[4.64, 1.604, 10.585], [8.472, 9.124, 6.004], [1.992, 7.215, 10.316], [4.9, 9.153, 4.583], [5.97, 1.401, 3.113], [3.447, 3.177, 7.22], [4.08, 6.506, 7.165], [4.198, 7.031, 2.307], [7.635, 7.023, 3.706], [1.022, 8.039, 7.139], [8.259, 2.593, 10.24]], "O": [[3.407, 2.762, 4.956], [7.432, 2.726, 3.602], [9.328, 1.353, 0.611], [2.686, 0.882, 10.544], [0.938, 10.076, 3.326], [3.905, 8.045, 5.987], [9.481, 0.925, 3.323], [8.708, 2.072, 8.336], [1.378, 3.57, 7.839], [4.069, 1.933, 8.644], [3.291, 5.828, 0.417], [3.153, 8.234, 0.864], [8.146, 5.044, 3.374], [6.228, 5.76, 2.083], [5.804, 0.267, 4.66], [10.415, 4.36, 5.028], [1.321, 5.981, 6.737], [2.758, 7.386, 8.391], [0.391, 0.608, 9.004], [5.116, 9.15, 2.269], [10.078, 3.68, 10.199], [7.311, 9.561, 8.333], [0.625, 10.347, 0.784], [7.364, 3.65, 1.309], [8.221, 6.954, 9.034], [9.146, 7.567, 2.393], [6.089, 5.499, 7.177], [9.778, 5.001, 7.67], [8.16, 9.021, 4.047], [6.953, 0.181, 1.744], [7.684, 4.604, 9.516], [3.08, 8.252, 3.496], [9.866, 8.483, 7.275], [5.72, 5.806, 10.222], [1.212, 8.958, 9.265], [5.646, 7.4, 3.871], [0.899, 7.787, 5.037], [8.931, 5.849, 0.564], [5.015, 10.215, 10.576], [6.44, 8.78, 6.125], [0.926, 2.022, 2.429], [8.487, 6.711, 5.503], [5.199, 3.397, 2.931], [3.627, 4.958, 5.953], [3.822, 4.829, 8.649], [3.335, 5.483, 3.323], [0.054, 5.328, 2.537], [5.566, 7.577, 8.338], [7.121, 8.668, 0.461], [2.364, 1.459, 6.902], [0.78, 1.427, 4.945], [3.199, 10.529, 4.424], [6.522, 1.67, 9.729], [4.912, 10.243, 7.634], [1.747, 9.723, 6.452], [7.944, 3.871, 6.169], [0.595, 5.88, 9.294], [5.566, 2.957, 6.705], [0.464, 7.284, 0.841], [4.378, 1.128, 1.912], [4.49, 3.546, 0.211], [9.418, 9.412, 10.21], [8.717, 0.334, 6.336], [5.948, 4.755, 4.681]], "Si": [[6.405, 4.239, 6.166], [5.913, 9.006, 7.665], [0.178, 10.0, 9.975], [0.703, 5.024, 7.888], [10.042, 6.459, 1.622], [0.358, 0.888, 3.469], [6.716, 4.173, 2.958], [6.011, 9.721, 1.017], [4.296, 4.938, 10.217]], "Y": [[1.347, 5.775, 4.396], [2.845, 10.211, 1.738], [9.559, 3.368, 3.209], [0.688, 2.013, 0.208], [10.418, 1.569, 7.104], [9.072, 9.977, 1.886], [2.875, 10.69, 8.387], [6.856, 1.237, 7.57]]}}, "structure_relaxed_by_dft": {"cubic_cell_side_angstrom": 10.667, "positions_angstrom": {"Al": [[2.551, 1.227, 5.17], [4.189, 4.163, 4.216], [8.001, 8.546, 9.601], [7.127, 5.254, 0.552], [1.868, 9.104, 4.593], [9.118, 5.096, 5.924], [6.69, 6.037, 8.674], [9.366, 5.325, 9.473]], "Hf": [[4.652, 1.594, 10.55], [8.432, 9.048, 6.013], [1.993, 7.221, 10.273], [4.865, 9.117, 4.573], [5.971, 1.383, 3.119], [3.448, 3.141, 7.183], [4.017, 6.46, 7.124], [4.166, 6.995, 2.298], [7.583, 7.0, 3.693], [1.013, 8.01, 7.134], [8.251, 2.608, 10.195]], "O": [[3.427, 2.695, 4.926], [7.427, 2.716, 3.585], [9.335, 1.443, 0.678], [2.691, 0.876, 10.523], [0.874, 10.011, 3.334], [3.825, 8.005, 5.951], [9.434, 0.946, 3.331], [8.697, 2.073, 8.298], [1.387, 3.543, 7.816], [4.063, 1.923, 8.628], [3.247, 5.795, 0.413], [3.166, 8.219, 0.849], [8.134, 5.043, 3.374], [6.207, 5.744, 2.078], [5.772, 0.271, 4.685], [10.4, 4.344, 4.974], [1.426, 5.958, 6.73], [2.759, 7.426, 8.372], [0.395, 0.641, 8.992], [5.079, 9.118, 2.281], [10.059, 3.718, 10.138], [7.272, 9.502, 8.284], [0.62, 10.329, 0.802], [7.368, 3.659, 1.302], [8.185, 6.925, 8.978], [9.109, 7.54, 2.404], [6.036, 5.478, 7.13], [9.774, 5.014, 7.603], [8.104, 8.991, 4.047], [6.948, 0.155, 1.747], [7.644, 4.592, 9.461], [2.999, 8.159, 3.473], [9.813, 8.436, 7.316], [5.686, 5.793, 10.18], [1.18, 8.946, 9.237], [5.588, 7.359, 3.863], [0.826, 7.734, 5.04], [8.89, 5.862, 0.539], [5.02, 10.172, 10.516], [6.389, 8.711, 6.092], [0.963, 1.998, 2.435], [8.441, 6.695, 5.497], [5.19, 3.366, 2.895], [3.633, 4.901, 5.894], [3.786, 4.813, 8.612], [3.32, 5.423, 3.279], [0.072, 5.309, 2.479], [5.509, 7.53, 8.301], [7.068, 8.573, 0.462], [2.369, 1.43, 6.89], [0.787, 1.419, 4.947], [3.16, 10.45, 4.375], [6.527, 1.659, 9.703], [4.867, 10.201, 7.572], [1.689, 9.697, 6.41], [7.925, 3.854, 6.15], [0.6, 5.903, 9.239], [5.555, 2.932, 6.676], [0.448, 7.323, 0.827], [4.387, 1.108, 1.914], [4.494, 3.537, 0.226], [9.339, 9.44, 10.19], [8.702, 0.303, 6.323], [5.934, 4.723, 4.637]], "Si": [[6.383, 4.219, 6.131], [5.858, 8.958, 7.63], [0.156, 9.995, 9.956], [0.735, 5.008, 7.854], [10.006, 6.46, 1.598], [0.353, 0.887, 3.477], [6.699, 4.161, 2.951], [5.988, 9.661, 1.021], [4.27, 4.919, 10.18]], "Y": [[1.364, 5.751, 4.361], [2.812, 10.187, 1.753], [9.533, 3.358, 3.107], [0.73, 2.064, 0.212], [10.404, 1.564, 7.073], [9.067, 9.921, 1.932], [2.861, 10.631, 8.394], [6.859, 1.221, 7.526]]}}, "run_times": ["melt and quench on the learned potential PET-MAD-S 1.6 (with VASP's single points, to correct its pressure), 6 runs (100 to 103 atoms): 5,615 to 7,184 s each on 4 vCPUs (AMD EPYC).", "r²SCAN+rVV10 relaxation in VASP, 6 runs (100 to 103 atoms): 289 to 721 s each on 16 vCPUs (AMD EPYC, Intel Xeon).", "r²SCAN response to a field in VASP, 4 runs (100 atoms): 1,105 to 2,549 s each on 16 vCPUs (AMD EPYC).", "r²SCAN+rVV10 force constants in VASP, 4 runs (100 atoms): 562 to 867 s each on 16 vCPUs (AMD EPYC).", "r²SCAN+rVV10 elastic constants in VASP, 6 runs (100 to 103 atoms): 742 to 1,368 s each on 16 vCPUs (AMD EPYC, Intel Xeon).", "HSE06 levels in VASP, 4 runs (100 atoms): 166 to 385 s each on 16 vCPUs (AMD EPYC).", "r²SCAN optical spectrum in VASP, 4 runs (100 atoms): 705 to 793 s each on 16 vCPUs (AMD EPYC)."]}